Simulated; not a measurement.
{"formula": "CaZrO3", "space_group": "Pnma", "property": "core-level shift in X-ray photoemission", "of": {"line": "Ca 2p", "reference": "calcium, in space group 225"}, "method": {"name": "r²SCAN without spin–orbit coupling, with a core electron taken out of one atom in a supercell of 80 atoms, and the valence electrons relaxed (ΔSCF). Our own script subtracts the reference crystal's result", "program": "VASP 6.6.1, with our DFT code and pydefect 0.10.1 for a charged supercell's images", "known_error": "In our tests on 16 lines of oxides with a gap, 11 shifts were 0.4 to 1.5 eV above the measured ones, by 1.1 on average, and the others, which were Ti's and those of the narrow-gap Bi₂O₂Se, were up to 0.8 below them."}, "notes": ["The hole leaves the supercell charged. The screening part includes a correction of +0.48 eV for its periodic images, with the electrons' permittivity of 4.2 to 4.3 that our DFT code gives in r²SCAN.", "Counted from the valence band's top, as the known error's measurements of such crystals are too, a shift tells as much of that top as of the atom's charge. Counted from the Fermi level, as most spectra are, the line would lie higher by up to that top's real distance from the conduction band. The top is r²SCAN's, whose error differs between kinds of state, so a small shift between two crystals with unlike tops may be the functional's.", "A positive shift is a higher binding energy than the reference's. The initial-state part is from the level's depth in the ground state, and the screening part is positive where the hole is screened less well than in the reference. Satellites, vibrations and surfaces are left out.", "The level's depth is from the crystal's own cell, and the screening part from two runs of the supercell with the same settings, with the hole and without. There the hole's atom is a species of its own, and the others may have softer PAW files.", "The reference was calculated at its measured structure.", "The remaining notes are on the crystal's structure and ground state.", "The gap in r²SCAN is typically 20 to 30% too narrow, by our tests."], "caution": "The crystal's structure or ground state is in some doubt; see the notes after the results.", "structure": {"cell": {"a": 5.771, "b": 8.013, "c": 5.579}, "sites": [["Ca", "4c", 0.0516, 0.25, 0.4862], ["Zr", "4a", 0, 0, 0], ["O", "4c", 0.4583, 0.25, 0.6078], ["O", "8d", 0.2002, 0.5573, 0.6975]], "relaxed_in": "r²SCAN", "starting_structure": "a measured one from the Crystallography Open Database"}, "values": {"binding_energy_from_the_valence_band_top_eV": 343.8, "binding_energy_shift_eV": -2.4, "initial_state_part_eV": -4.86, "screening_part_eV": 2.46, "counted_from": "the valence band's top", "reference_counted_from": "the Fermi level"}, "ground_state": {"method": "r²SCAN", "program": "our DFT code", "energy_above_hull_meV_per_atom": 0, "magnetic_order": "none"}, "notes_on_the_results": {"notes": ["The remaining notes are on the crystal's structure and ground state.", "Learned potentials relaxed some other structures of this formula and put them higher, and DFT didn't calculate them, so one may still be lower."]}, "run_times": {"this_property": ["Our DFT code, r²SCAN DFPT permittivity and Born charges with their ground state (20 atoms, 36 k-points, further k-points of its own for the field's response): 13 s on 16 vCPUs (AMD EPYC).", "pydefect, image-charge correction: 2 s on 4 vCPUs (AMD EPYC).", "Its runs, timed or not, include those on its reference."]}}